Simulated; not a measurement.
{"title": "Co-reactant's ligand exchange, on α-cristobalite SiO₂(101) with 4.9 single silanols per nm²: first GaEt₃ binds at O–H and loses Et as C₂H₆; and in this step H₂ replaces the grafted group's Et with H, releasing C₂H₆", "sort": "co-reactant's ligand exchange", "process": "Steps of this sort occur in a co-reactant's half-cycle of atomic layer deposition. These molecules and this surface are one of many combinations that were calculated for comparison, and need not be a working process.", "equation": "O–GaEt₂* + H₂ → O–GaHEt* + C₂H₆", "notation": "A star marks what is bound to the surface. The atoms before a grafted atom count the surface's hydrogens that its ligands have taken, and it may be bonded to more. Et is ethyl.", "surface": "α-cristobalite SiO₂(101) with 4.9 single silanols per nm², carrying the product of O–H* + GaEt₃ → O–GaEt₂* + C₂H₆. Its Ga atom is bonded to one O and one OH of the face's own", "molecules": ["GaEt₃, triethylgallium (TEGa)", "H₂, hydrogen", "C₂H₆, ethane"], "series": [{"series": "on α-cristobalite SiO₂(101) with 4.9 single silanols per nm²: first MEt₃ binds at O–H and loses Et as C₂H₆; and in this step H₂ replaces the grafted group's Et with H, releasing C₂H₆", "what_changes": "the central atom M", "here": "Ga"}, {"series": "on α-cristobalite SiO₂(101) with 4.9 single silanols per nm²: first GaL₃ binds at O–H and loses L as HL; and in this step H₂ replaces the grafted group's L with H, releasing HL", "what_changes": "the ligand L", "here": "Et"}, {"series": "on α-cristobalite SiO₂(101) with 4.9 single silanols per nm²: first GaEt₃ binds at O–H and loses Et as C₂H₆; and in this step HY replaces the grafted group's Et with Y, releasing C₂H₆", "what_changes": "the molecule HY", "here": "H₂"}], "method": {"slab": "The slab was cut from the bulk crystal, with two sheets of tetrahedra. Its lowest layers are held at the bulk's places, and their cut bonds are capped with H. Its top was annealed with the learned potential PET-MAD-S 1.6, and r²SCAN+rVV10 then chose among several forms. The cell has r²SCAN+rVV10's own lattice constants. For this record DFT relaxed all but the 40 held atoms of the slab's 126 (GaSi₃₂C₄H₂₅O₆₄), in a periodic cell of 12.86 by 12.86 Å at 99° (1.63 nm²) that is 25 Å high. Any DFT that went into making the slab beforehand, as for its lattice constants, was done in our DFT code, another plane-wave PAW code.", "dft": "Plane-wave PAW DFT in VASP 6.6.1, with a cutoff of 500 eV, the Γ point alone, Gaussian smearing of 0.01 eV and a dipole correction. Each gas is one molecule in a box, at the same cutoff. The PAW datasets are VASP's C_GW_new, Ga_d, H_GW, O_GW_new and Si, whose projectors are applied in real space on slabs. Structures were converged on r²SCAN+rVV10's own forces, to 0.03 eV/Å unless a doubt says otherwise, by our optimiser, in which a learned potential only chooses the next point. Each energy is then a single point from a fresh start, with its total moment held at a whole number. Where a closed shell on a slab had orbitals that polarise easily, or a narrow gap, a start with opposed moments was tried too, and a triplet if that won, if the gap was narrow or, in r²SCAN+rVV10, if one atom had filled and empty levels close together. A molecule with a small gap was tried at other total moments. Other methods began from r²SCAN+rVV10's moments, and on a slab kept an open shell's total. The lowest state is given, and that search can miss a lower one. The values in HSE06-D3(BJ), rev-vdW-DF2 and RPBE are such single points on r²SCAN+rVV10's structures, and not those methods' own minima or saddles. RPBE has no dispersion term, so can put a state that dispersion binds, as it does a large adsorbed molecule, far too high. Short launches in RPBE start each run, seed its spins, and print the charges of r²SCAN+rVV10's orbitals, which they then hold still. Their energies and forces, of which VASP can warn, aren't used.", "search": "Paths were searched with the potential PET-MAD (PET-MAD-S 1.6, learned from r²SCAN without spin), with D3(BJ) added. From 2 choices of reacting atoms it relaxed 220 poses with the bonds half made, tried to climb from 32 of them to saddles, and drove the bonds from 20 other starts, and found 50 paths, repeats included. A second learned potential made 156 further searches for saddles and relaxed 200 poses of the adsorbed gas. 6 of the lowest paths were then tried in DFT. The record gives one that runs downhill from the gas if there is one, and otherwise the lowest, preferring those without side reactions. Each saddle has a negative curvature in DFT, and was followed down on both sides. A lower path, or another reaction altogether, may exist. Any barrier between the gas and the path's start wasn't searched for in DFT.", "clusters": "A value “on a cluster” is the slab's in HSE06-D3(BJ), plus the named method's less HSE06-D3(BJ)'s on C3H15GaO2Si, which is cut from each structure around the reacting atoms, with H on its 5 cut bonds. A gas is its own cluster. Those runs are PySCF's, all-electron and scalar-relativistic (X2C), with density fitting and no counterpoise correction. The functionals are in x2c-TZVPPall with added diffuse functions, and the VV10 and rVV10 terms are evaluated on densities that were converged without them. CCSD(T) is on restricted Hartree–Fock orbitals in x2c-TZVPPall, with a frozen core, and without the empty natural orbitals that MP2 and HSE06 hardly fill. MP2 adds those orbitals and the step to x2c-QZVPPall with diffuse functions, without extrapolating. Whatever the cluster leaves out, such as most of a molecule's binding by dispersion, stays the hybrid's. As a test of the cut, the change from r²SCAN+rVV10 to HSE06-D3(BJ) in the barrier differs by 0.03 eV between cluster and slab, or 2% of that value. In six other cases, ωB97M-V's values on a cluster lay a mean 0.07 eV (6%) from its values on the whole slab in our DFT code, mostly binding more, and 0.19 eV (25%) for one adsorption.", "zero_point_terms": "They are harmonic, from the vibrations of 16 atoms at and around the reacting bonds, with all the others held. Each is for r²SCAN+rVV10's own states, and needn't suit a method whose value is between others. DFT's are from central differences of 0.03 Å, which soften the turning of an X–H, so that a free H₂'s or HF's reads up to about 200i cm⁻¹. "}, "known_errors": ["This sort of step missed our check against measurements. Against 4 measured apparent activation energies, of silanes with silica's OH and of water with Al–CH₃, with zero-point terms added, r²SCAN+rVV10 was off by 0.27 eV on average (31% of their mean size), and too low in 2. On the same structures the error was 0.26 eV (30%) in HSE06-D3(BJ), 0.28 eV (33%) in rev-vdW-DF2, 0.48 eV (56%) in RPBE. Of 5 differences over 0.3 eV between those cases, r²SCAN+rVV10 had the right sign in 3, and was off by 0.45 eV (55%) on average. One reference was measured in supercritical CO₂, and one is our slope through two measured rates. No barrier of a metal precursor, or on a nitride, was checked. As a rough test of energies, one molecule's ligand exchanges in r²SCAN+rVV10 released this share of a whole cycle's measured heat, which includes the film's condensation: 72% for Al₂O₃. These checks, and any counts of repeated searches, are from calculations in our DFT code, another code. On our DFT code's structures for 81 cases, VASP's barriers and energies differed from that code's by a mean 0.016 eV in r²SCAN+rVV10 (1.4% of their mean size), by 0.009 eV or less in HSE06-D3(BJ) and RPBE (under 1%), and by 0.031 eV in rev-vdW-DF2 (3%). In the 38 quickest of 64 cases that were repeated whole, r²SCAN+rVV10's values differed by a median 0.013 eV (1%). But three of those searches ended with another path or site, and had values up to fourfold, or 1.5 eV, apart.", "In 97 random steps of this kind, searched with one potential, a second search with twice the tries found a path more than 0.1 eV lower, or one with no barrier, in 16, where barriers averaged 0.9 eV. Three slower ones hadn't ended, and neither search can find a mechanism that wasn't among its routes.", "In our DFT code, a finer k-mesh moved barriers and reaction energies by under 0.01 eV on average (under 1%), and by 0.17 eV at most.", "Energies are electronic ones, extrapolated to no smearing, with no zero-point, thermal or entropy terms and no spin–orbit coupling. They hold for this slab and coverage, and the slab's size wasn't varied for this case."], "reacting_bonds": {"site_and_mechanism": "at the grafted Ga, with the molecule's hydrogen going straight to the Et", "bonds_to_form": ["H128–C121", "Ga112–H127"], "bonds_to_break": ["H127–H128", "Ga112–C121"]}, "outcome": "One saddle was found on the path.", "values": [{"quantity": "barrier", "definition": "The energy of the saddle less that of the adsorbed complex. The path itself starts 0.36 eV above the latter, and no barrier between those two was calculated.", "eV": {"r²SCAN+rVV10": 1.83, "CCSD(T) on a cluster": 2.03, "HSE06-D3(BJ)": 1.8, "rev-vdW-DF2": 1.84, "RPBE": 1.61, "ωB97M-V on a cluster": 2.02}, "agreement": "The slab's 3 methods with dispersion span 0.04 eV, or 2% of r²SCAN+rVV10's value.", "zero_point_term_to_add_eV": {"r²SCAN+rVV10": 0.03}}, {"quantity": "saddle's energy from the gas", "definition": "The energy of the saddle less that of the reactants apart. It's negative where the saddle lies below the gas's level.", "eV": {"r²SCAN+rVV10": 1.75, "CCSD(T) on a cluster": 1.95, "HSE06-D3(BJ)": 1.71, "rev-vdW-DF2": 1.76, "RPBE": 1.65, "ωB97M-V on a cluster": 1.93}, "agreement": "The slab's 3 methods with dispersion agree on the sign, and span 0.05 eV, or 3% of r²SCAN+rVV10's value. RPBE, without dispersion, has the same sign as r²SCAN+rVV10.", "zero_point_term_to_add_eV": {"r²SCAN+rVV10": 0.07}}, {"quantity": "reverse barrier", "definition": "The energy of the saddle less that of the path's end.", "eV": {"r²SCAN+rVV10": 2.39, "CCSD(T) on a cluster": 2.61, "HSE06-D3(BJ)": 2.43, "rev-vdW-DF2": 2.33, "RPBE": 2.22, "ωB97M-V on a cluster": 2.62}, "agreement": "The slab's 3 methods with dispersion span 0.10 eV, or 4% of r²SCAN+rVV10's value.", "zero_point_term_to_add_eV": {"r²SCAN+rVV10": -0.13}}, {"quantity": "largest rise", "definition": "Each method's own largest rise from one state to a later one, between the reactants and the products, among the states that it calculated. In r²SCAN+rVV10 it's from the adsorbed complex to the saddle.", "eV": {"r²SCAN+rVV10": 1.83, "CCSD(T) on a cluster": 2.03, "HSE06-D3(BJ)": 1.8, "rev-vdW-DF2": 1.84, "RPBE": 1.65, "ωB97M-V on a cluster": 2.02}, "agreement": "The slab's 3 methods with dispersion span 0.04 eV, or 2% of r²SCAN+rVV10's value.", "zero_point_term_to_add_eV": {"r²SCAN+rVV10": 0.03}}, {"quantity": "adsorption energy", "definition": "The energy of the adsorbed complex less that of the reactants apart. It's negative where the gas binds, before it reacts. Only places near the reacting sites were searched.", "eV": {"r²SCAN+rVV10": -0.08, "CCSD(T) on a cluster": -0.08, "HSE06-D3(BJ)": -0.09, "rev-vdW-DF2": -0.08, "RPBE": 0.04, "ωB97M-V on a cluster": -0.08}, "agreement": "The slab's 3 methods with dispersion agree on the sign, and span 0.01 eV. RPBE, without dispersion, has the opposite sign to r²SCAN+rVV10.", "zero_point_term_to_add_eV": {"r²SCAN+rVV10": 0.05}}, {"quantity": "reaction energy", "definition": "The energy of the products apart less that of the reactants apart. It's negative where the step releases energy. The surface after was relaxed from this path's end, and may not be in its lowest form.", "eV": {"r²SCAN+rVV10": -0.38, "CCSD(T) on a cluster": -0.39, "HSE06-D3(BJ)": -0.43, "rev-vdW-DF2": -0.32, "RPBE": -0.77, "ωB97M-V on a cluster": -0.42}, "agreement": "The slab's 3 methods with dispersion agree on the sign, and span 0.11 eV, or 29% of r²SCAN+rVV10's value. RPBE, without dispersion, has the same sign as r²SCAN+rVV10.", "zero_point_term_to_add_eV": {"r²SCAN+rVV10": 0.18}}, {"quantity": "reaction energy before anything leaves", "definition": "The energy of the path's end less that of the reactants apart.", "eV": {"r²SCAN+rVV10": -0.64, "CCSD(T) on a cluster": -0.66, "HSE06-D3(BJ)": -0.72, "rev-vdW-DF2": -0.57, "RPBE": -0.57, "ωB97M-V on a cluster": -0.69}, "agreement": "The slab's 3 methods with dispersion agree on the sign, and span 0.15 eV, or 23% of r²SCAN+rVV10's value. RPBE, without dispersion, has the same sign as r²SCAN+rVV10.", "zero_point_term_to_add_eV": {"r²SCAN+rVV10": 0.2}}, {"quantity": "desorption energy of what leaves", "definition": "The energy of the products apart less that of the path's end. It includes the surface's relaxation afterwards, and no barrier to it was searched for.", "eV": {"r²SCAN+rVV10": 0.27, "CCSD(T) on a cluster": 0.27, "HSE06-D3(BJ)": 0.28, "rev-vdW-DF2": 0.25, "RPBE": -0.21, "ωB97M-V on a cluster": 0.27}, "agreement": "The slab's 3 methods with dispersion agree on the sign, and span 0.03 eV, or 11% of r²SCAN+rVV10's value. RPBE, without dispersion, has the opposite sign to r²SCAN+rVV10.", "zero_point_term_to_add_eV": {"r²SCAN+rVV10": -0.02}}], "rate_constants": {"about": "log₁₀ of rates in s⁻¹ over one saddle at one site, by harmonic transition-state theory. Each takes its method's energies, and r²SCAN+rVV10's quantum vibrations of the atoms that the zero-point terms cover, with those under 50 cm⁻¹ raised to that. The spread is that of the methods with dispersion. It isn't the whole error, since tunnelling, other paths, anharmonic motion and the other atoms' entropy are left out. None is given where a barrier is too low for the theory, or from a molecule that the method binds by under 3kT. They haven't been checked against measurements, and aren't rates of growth or etching.", "tables": [{"of": "From the gas over the saddle. It's for a free site and an ideal gas at 1 Torr, and holds while adsorbed molecules mostly desorb again. None is given where they would mostly fill the site.", "rates": [{"celsius": 100, "log10_per_second": {"r²SCAN+rVV10": -19.5, "CCSD(T) on a cluster": -22.3, "HSE06-D3(BJ)": -19.0, "rev-vdW-DF2": -19.7, "RPBE": -18.2, "ωB97M-V on a cluster": -22.0}, "spread_in_decades": 3.3}, {"celsius": 200, "log10_per_second": {"r²SCAN+rVV10": -14.4, "CCSD(T) on a cluster": -16.6, "HSE06-D3(BJ)": -14.0, "rev-vdW-DF2": -14.6, "RPBE": -13.4, "ωB97M-V on a cluster": -16.4}, "spread_in_decades": 2.6}, {"celsius": 300, "log10_per_second": {"r²SCAN+rVV10": -11.1, "CCSD(T) on a cluster": -12.9, "HSE06-D3(BJ)": -10.8, "rev-vdW-DF2": -11.3, "RPBE": -10.3, "ωB97M-V on a cluster": -12.8}, "spread_in_decades": 2.1}, {"celsius": 400, "log10_per_second": {"r²SCAN+rVV10": -8.8, "CCSD(T) on a cluster": -10.3, "HSE06-D3(BJ)": -8.5, "rev-vdW-DF2": -8.9, "RPBE": -8.1, "ωB97M-V on a cluster": -10.2}, "spread_in_decades": 1.8}]}, {"of": "Backwards from the path's end over the saddle. The molecule can desorb instead, so this doesn't rank gases by how readily they react.", "rates": [{"celsius": 100, "log10_per_second": {"r²SCAN+rVV10": -18.7, "CCSD(T) on a cluster": -21.8, "HSE06-D3(BJ)": -19.3, "rev-vdW-DF2": -18.0, "RPBE": null, "ωB97M-V on a cluster": -22.0}, "spread_in_decades": 4.0}, {"celsius": 200, "log10_per_second": {"r²SCAN+rVV10": -12.3, "CCSD(T) on a cluster": -14.7, "HSE06-D3(BJ)": -12.7, "rev-vdW-DF2": -11.7, "RPBE": null, "ωB97M-V on a cluster": -14.8}, "spread_in_decades": 3.1}, {"celsius": 300, "log10_per_second": {"r²SCAN+rVV10": -8.1, "CCSD(T) on a cluster": -10.0, "HSE06-D3(BJ)": -8.4, "rev-vdW-DF2": -7.6, "RPBE": null, "ωB97M-V on a cluster": -10.2}, "spread_in_decades": 2.6}, {"celsius": 400, "log10_per_second": {"r²SCAN+rVV10": -5.1, "CCSD(T) on a cluster": -6.8, "HSE06-D3(BJ)": -5.4, "rev-vdW-DF2": -4.7, "RPBE": null, "ωB97M-V on a cluster": -6.9}, "spread_in_decades": 2.2}]}]}, "notes": ["A separate search over sites and conformers found no product of this equation alone that lies more than 0.05 eV below this path's.", "HSE06-D3(BJ)'s exact exchange is on VASP's coarser grid (PRECFOCK = Fast). "], "states": {"about": "All of these are r²SCAN+rVV10's, unless a key names another method. An atom's number is its place in the cell, and a bonded neighbour is any atom within about 1.3 times the sum of the covalent radii, which at a saddle can be a mere contact. Energies count from the surface before the step, with any arriving gas far away. An imaginary wavenumber is from DFT's curvature along a direction that the optimiser's model gave, so its size is roughly a lower limit. Stiff vibrations are the harmonic ones above 1300 cm⁻¹, of the atoms around the reacting bonds alone. A slab's gap and edges are those of the whole thin slab at its k-points, surface states and underside included, so they aren't the material's own. Where a molecule has no bound empty level, its LUMO is a state of its box. The dipole is the whole cell's, and is positive where its positive end is on top. Bader's charges are from VASP's smooth valence density, in basins that critic2 found, and in tests lay up to 0.23 e from those of our DFT code (about 6% of Si's, and 10% of H's). ", "in_order": [{"state": "the surface before the step", "is": "a minimum", "lengths_Å": {"Ga112–C121": 1.96}, "bonded_neighbours_Å": {"Ga112": "O98 1.90, O104 2.25, C114 1.96, C121 1.96", "C121": "H125 1.10, H126 1.10, C120 1.53, Ga112 1.96"}, "bader_charges_e": {"Ga112": 1.44, "C121": -0.35}, "gap_eV": {"r²SCAN+rVV10": 4.67, "HSE06-D3(BJ)": 5.45}, "band_edges_from_the_vacuum_eV": {"r²SCAN+rVV10": {"highest_filled": -6.14, "lowest_empty": -1.47}, "HSE06-D3(BJ)": {"highest_filled": -6.72, "lowest_empty": -1.28}}, "dipole_e_Å": 0.04}, {"state": "the arriving gas", "is": "a molecule of H₂", "lengths_Å": {"H127–H128": 0.74}, "stiff_vibrations_per_cm": [4388], "bonded_neighbours_Å": {"H127": "H128 0.74", "H128": "H127 0.74"}, "bader_charges_e": {"H127": 0.0, "H128": 0.0}, "homo_lumo_gap_eV": {"r²SCAN+rVV10": 10.86, "HSE06-D3(BJ)": 11.46}}, {"state": "the adsorbed complex", "is": "a minimum off the path, the lowest that was found with the gas whole, which may lie at another site", "energy_eV": -0.08, "lengths_Å": {"H127–H128": 0.75, "H127–O98": 2.59, "H127–Ga112": 3.4}, "bonded_neighbours_Å": {"O98": "Si74 1.60, Ga112 1.90", "Ga112": "O98 1.90, O104 2.25, C114 1.96, C121 1.96", "H127": "H128 0.75", "H128": "H127 0.75"}, "bader_charges_e": {"O98": -1.51, "Ga112": 1.44, "H127": 0.03, "H128": -0.03, "sum over the atoms from the gas": 0.0}, "gap_eV": {"r²SCAN+rVV10": 4.7, "HSE06-D3(BJ)": 5.49}, "dipole_e_Å": 0.05}, {"state": "the path's start", "is": "a minimum", "energy_eV": 0.28, "lengths_Å": {"H128–C121": 3.12, "Ga112–H127": 2.52, "H127–H128": 0.75, "Ga112–C121": 1.96}, "other_bonds_since_the_reactants": "O104–Ga112 parted"}, {"state": "the saddle", "is": "a saddle", "energy_eV": 1.75, "lengths_Å": {"H128–C121": 1.54, "Ga112–H127": 1.77, "H127–H128": 1.07, "Ga112–C121": 2.18}, "angles_deg": {"H127–H128–C121": 165, "Ga112–C121–H128": 49, "H128–H127–Ga112": 65, "C121–Ga112–H127": 81}, "imaginary_wavenumber_per_cm": 1394, "bonded_neighbours_Å": {"Ga112": "H128 1.64, H127 1.77, O98 1.82, C114 1.94, C121 2.18", "C121": "H126 1.10, H125 1.10, C120 1.52, Ga112 2.18", "H127": "Ga112 1.77", "H128": "Ga112 1.64"}, "bader_charges_e": {"Ga112": 1.44, "C121": -0.39, "H127": -0.31, "H128": 0.16}, "gap_eV": {"r²SCAN+rVV10": 4.8, "HSE06-D3(BJ)": 5.5}, "dipole_e_Å": 0.24, "other_bonds_since_the_reactants": "O104–Ga112 parted"}, {"state": "the path's end", "is": "a minimum", "energy_eV": -0.64, "lengths_Å": {"H128–C121": 1.09, "Ga112–H127": 1.56, "H127–H128": 4.6, "Ga112–C121": 4.3}, "bonded_neighbours_Å": {"Ga112": "H127 1.56, O98 1.84, O104 2.19, C114 1.95", "C121": "H126 1.09, H128 1.09, H125 1.09, C120 1.52", "H127": "Ga112 1.56", "H128": "C121 1.09"}, "bader_charges_e": {"Ga112": 1.44, "C121": 0.04, "H127": -0.39, "H128": -0.01}, "gap_eV": {"r²SCAN+rVV10": 5.22, "HSE06-D3(BJ)": 6.03}, "dipole_e_Å": 0.05}, {"state": "the surface after the step", "is": "a minimum", "lengths_Å": {"Ga112–H127": 1.56}, "stiff_vibrations_per_cm": [1439, 1922, 3016, 3057, 3624], "bonded_neighbours_Å": {"Ga112": "H127 1.56, O98 1.85, O104 2.19, C114 1.95", "H127": "Ga112 1.56"}, "bader_charges_e": {"Ga112": 1.44, "H127": -0.39}, "gap_eV": {"r²SCAN+rVV10": 5.23, "HSE06-D3(BJ)": 6.02}, "band_edges_from_the_vacuum_eV": {"r²SCAN+rVV10": {"highest_filled": -6.66, "lowest_empty": -1.43}, "HSE06-D3(BJ)": {"highest_filled": -7.26, "lowest_empty": -1.24}}, "dipole_e_Å": 0.06}, {"state": "the leaving gas", "is": "a molecule of C₂H₆", "lengths_Å": {"H128–C121": 1.09}, "bonded_neighbours_Å": {"C121": "H126 1.09, H128 1.09, H125 1.09, C120 1.52", "H128": "C121 1.09"}, "bader_charges_e": {"C121": 0.1, "H128": -0.01}, "homo_lumo_gap_eV": {"r²SCAN+rVV10": 8.33, "HSE06-D3(BJ)": 8.75}}]}, "structures": {"about": "Positions in Å of the reacting groups and the atoms that hold them, with the vacuum along +z. The slab is periodic in its plane, so two bonded atoms may be printed a cell apart. The minima and saddles are r²SCAN+rVV10's.", "the path's start": "O98 1.21 11.38 13.83; O104 4.86 11.55 14.24; Ga112 1.31 10.64 15.53; C114 2.66 9.26 15.78; C120 -1.01 12.38 16.05; C121 -0.21 11.22 16.62; H122 -1.34 12.17 15.03; H123 -1.91 12.59 16.64; H124 -0.42 13.31 16.02; H125 -0.84 10.33 16.73; H126 0.15 11.45 17.64; H127 3.08 12.41 15.83; H128 2.53 12.68 16.27", "the saddle": "O98 1.27 11.41 13.80; O104 4.80 11.52 14.20; Ga112 1.75 10.81 15.45; C114 2.77 9.24 15.96; C120 -1.09 12.12 15.96; C121 -0.13 11.09 16.53; H122 -1.12 12.07 14.87; H123 -2.11 11.98 16.33; H124 -0.79 13.14 16.24; H125 -0.45 10.07 16.25; H126 -0.10 11.08 17.62; H127 2.10 12.36 16.24; H128 1.14 11.95 16.48", "the path's end": "O98 1.46 11.34 13.82; O104 4.62 11.45 14.10; Ga112 2.71 11.59 15.16; C114 2.88 10.04 16.34; C120 -1.58 11.59 15.65; C121 -1.27 10.11 15.87; H122 -0.75 12.07 15.12; H123 -2.48 11.72 15.04; H124 -1.74 12.11 16.59; H125 -1.06 9.60 14.93; H126 -2.11 9.60 16.35; H127 2.77 13.13 15.45; H128 -0.40 9.98 16.52"}, "run_times": ["search for the lowest product with the learned potential PET-MAD and D3(BJ), 2 runs (128 to 134 atoms): 309 to 920 s each on 16 vCPUs (AMD EPYC, Intel Xeon).", "first guesses at the step's saddles with the learned potential PET-MAD and D3(BJ), 2 runs (128 to 134 atoms): 348 to 637 s each on 16 vCPUs (AMD EPYC, Intel Xeon).", "relaxations with a learned potential, and not DFT, 3 runs (120 to 128 atoms): 12 to 57 s each on one shared H100.", "checks of the proposed structures with the learned potential PET-MAD and D3(BJ), 3 runs (128 to 134 atoms): 56 to 196 s each on 8 vCPUs (AMD EPYC, Intel Xeon).", "search for the step's paths with the learned potential PET-MAD and D3(BJ) (128 atoms): 3,261 s on 16 vCPUs (Intel Xeon).", "searches for saddles and their ends with a learned potential, and not DFT, 3 runs (128 atoms): 19 to 135 s each on one shared H100.", "single points of a molecule or a capped cluster in HSE06-D3(BJ), ωB97M-V, r²SCAN+rVV10, in a triple-zeta basis, in PySCF, 7 runs (2 to 22 atoms): 5 to 139 s each on 8 vCPUs (Intel Xeon).", "CCSD(T) of a molecule or a capped cluster in a triple-zeta basis, with MP2 in a quadruple-zeta one, in PySCF, 4 runs (20 to 22 atoms): 384 to 784 s each on 16 vCPUs (AMD EPYC, Intel Xeon).", "CCSD(T) of a molecule or a capped cluster in a triple-zeta basis, with MP2 in a quadruple-zeta one, in PySCF, 3 runs (2 to 14 atoms): 5 to 135 s each on 8 vCPUs (Intel Xeon)."]}